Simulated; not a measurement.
{"formula": "KZnSF", "space_group": "P6_3mc", "property": "effective masses", "method": {"name": "r²SCAN without spin–orbit coupling or phonons, as the bare bands' conductivity masses, averaged over each edge's carriers at 300 K", "program": "The DFT code and BoltzTraP2 26.3.1", "known_error": "In our tests against HSE06 with spin–orbit coupling, r²SCAN's mean masses were 8% off for the electrons of 12 semiconductors and 13% off for the holes of nine, which were mostly too light."}, "notes": ["A carrier's mass is the harmonic mean over directions.", "The distance to the next band is the least at one k-point, among the states within 0.1 eV of the edge.", "Spin–orbit coupling splits a degenerate valence top, and can make the holes' density-of-states mass lighter.", "Values are capped at 50 mₑ. A heavier mass is only rough, and the interpolation's noise can make it far too light.", "The remaining notes are on the crystal's structure and ground state.", "The gap in r²SCAN is typically 20 to 30% too narrow, by our tests."], "values": {"electron_mass_mₑ": 0.3, "electron_masses_by_direction_mₑ": {"in the ab plane": 0.23, "along c": 0.71}, "electron_density_of_states_mass_mₑ": 0.33, "effective_density_of_conduction_states_at_300_K_per_cm3": 4.7e+18, "conduction_bottom_at": "Γ", "distance_to_the_next_conduction_band_eV": 0.32, "hole_mass_mₑ": 0.91, "hole_masses_by_direction_mₑ": {"in the ab plane": 0.61, "along c": "over 50"}, "hole_density_of_states_mass_mₑ": 3.1, "effective_density_of_valence_states_at_300_K_per_cm3": 1.4e+20, "valence_top_at": "Γ", "distance_to_the_next_valence_band_eV": 0.0}, "structure": {"cell": {"a": 3.897, "c": 12.381}, "sites": [["K", "2b", "1/3", "2/3", 0], ["Zn", "2a", 0, 0, 0.2499], ["S", "2b", "1/3", "2/3", 0.6965], ["F", "2a", 0, 0, 0.4081]], "relaxed_in": "r²SCAN", "starting_structure": "a calculated one from the Alexandria database"}, "ground_state": {"method": "r²SCAN", "program": "dft", "energy_above_hull_meV_per_atom": 27, "magnetic_order": "none"}, "notes_on_the_results": {"notes": ["Holes, whose edge lies at Γ: 0.61 mₑ in the ab plane and 70 along c, with a harmonic mean of 0.91. Their density-of-states mass, with all bands and valleys, is 3.11 mₑ. Two bands meet at the edge, to within 5 meV."]}, "run_times": {"this_property": ["r²SCAN single point with band energies, 4 runs (8 atoms, 72 k-points): from 13 s to 22 s (both of those: bands at 44 k-points) on 4 vCPUs (Intel Xeon), summing to 70 s.", "r²SCAN single point with band energies, 2 runs (8 atoms, 72 k-points, bands at 320 k-points): 11 to 13 s each on 16 vCPUs (Intel Xeon).", "BoltzTraP2, band interpolation and Boltzmann transport (8 atoms, 6 bands, 187 irreducible k-points): 20 s on 4 vCPUs (AMD EPYC).", "Together these used 12 vCPU-minutes."]}}